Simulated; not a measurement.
{"material": "Fd-3m TiW(100) [bcc (100)] on Pnnm Pd₂B(010)", "family": "joints between two conductors", "design": {"substrate": "Pd2B", "film": "TiW", "fit": 1}, "method": "One abrupt interface between two stoichiometric slabs in vacuum, at 0 K, with the film strained to the substrate. Indices are on the axes of each space group's standard setting. Each crystal was relaxed beforehand in r²SCAN+rVV10 in VASP. The learned potential PET-MAD ranked its faces and endings, and with D3 chose the arrangement, and but for magnetic metals and some other magnets set the film's thinning and inner displacements and each slab's far face, which DFT holds as they are. r²SCAN+rVV10 in our DFT code (PAW, 480 eV, dipole correction) relaxed up to 6 Å on each side of the interface, and the same atoms of each slab alone, for up to three pairs of endings. The values are those of the pair with the highest work of separation less the cost of its two cuts, which is the potential's less what the bare slabs gain in DFT.", "check_against_measurements": {"summary": "The works were compared with published values for 30 pairs. The 6 pairs of solid elements, whose values rest on estimated surface energies, were 0.27 J/m² off (root mean square), but the 24 of a metal on a carbide, nitride or boride, mostly measured as liquid drops and then raised by 28% (the median by which the solid metals' calculated surface energies exceed their liquids' measured surface tensions), were 1.3 J/m² too high on average, and their differences hardly beat predicting none (1.15 against 1.26 J/m²). The work functions of 41 faces, nearly all of elements, were 0.31 eV off, and 0.11 eV too low on average. Works between other compounds, and the distance, are unchecked. About a fifth of the library was added after this comparison: most of its magnets, ordered alloys and semimetals, every crystal of over 24 atoms, and those with Pr, Nd or a noble gas.", "properties": {"work of separation": {"bar": "missed, with an error in a change of 1.18 J/m², against a bar of 0.45 and 1.44 for predicting no change", "least_change_taken_as_resolved": "1.45 J/m²"}, "contact potential": {"bar": "missed, with an error in a change of 0.41 eV, against a bar of 0.30 and 0.82 for predicting no change", "least_change_taken_as_resolved": "0.45 eV"}}}, "warnings": ["TiW is a small ordered cell, which stands for a crystal whose mixed atoms are usually disordered.", "Nothing tests how far the two crystals would react in time, or whether this interface could be grown. Other faces, endings or oxygen contents can give very different values."], "substrate": {"formula": "Pd2B", "space_group": "Pnnm", "lattice_lengths_A": [4.702, 5.133, 3.137], "face": "(010)", "cells_in_the_ending": 1, "outer_planes_before_relaxing": "Pd, B at 0.8 Å, Pd at 1.6 Å, Pd at 2.6 Å", "on_the_relaxed_bare_face": "each element's outermost atom lies at a depth of 0.0 Å for Pd and 0.6 Å for B", "bare_work_function_eV": 4.6}, "film": {"formula": "TiW", "space_group": "Fd-3m", "lattice_lengths_A": [6.341, 6.341, 6.341], "face": "(100)", "cells_in_the_ending": 1, "outer_planes_before_relaxing": "TiW, TiW at 1.6 Å", "on_the_relaxed_bare_face": "each element's outermost atom lies at a depth of 0.0 Å for Ti and 0.2 Å for W", "note": "The lattice lengths are the unstrained crystal's, and the bare levels the strained film's.", "bare_work_function_eV": 3.92}, "fit": "3 cells of TiW(100) on 4 of Pd₂B(010), with [001] along [001], in 59.0 Å² and 108 atoms; the film is strained by −1.1% and −1.1% in the plane and +1.5% along its normal", "values": {"work_of_separation_J_per_m2": 3.87, "shortest_distance_across_A": 2.28, "contact_potential_eV": -0.68}, "standard_errors": {}, "definitions": {"work_of_separation_J_per_m2": "The energy to part the interface into two relaxed slabs, with the film still strained.", "shortest_distance_across_A": "The shortest distance between an atom of the substrate and one of the film.", "contact_potential_eV": "The film's work function less the substrate's, on the bare faces that join."}, "search": ["the learned potential PET-MAD, with D3's dispersion, relaxed 32 placings, and has a work of separation of 4.33 J/m² for this one", "Pd₂B ends, before relaxing and in one cell of its face, in Pd, B at 0.8 Å, Pd at 1.6 Å, Pd at 2.6 Å", "TiW ends, before relaxing and in one cell of its face, in TiW, TiW at 1.6 Å", "TiW's indices are on its ordered cell's axes, and its (100) is the (100) face of its parent bcc"], "other_endings": [], "bonding": "shortest distance across 2.28 Å (W–B, the film's atom first); contacts within 1.17 times their covalent radii and 0.7 Å of both atoms' shortest: W–B 3.4 per nm² at 2.28–2.31 Å, Ti–B 5.1 per nm² at 2.45–2.46 Å, Ti–Pd 20.3 per nm² at 2.55–3.23 Å, W–Pd 11.9 per nm² at 2.63–2.93 Å", "structure": {"cell_A": [[-6.274, 0.0, 0.0], [-3.137, -9.403, 0.0], [0.0, 0.0, 38.4]], "symbols": "Pd B Pd Pd B Pd Pd B Pd Pd B Pd Pd B Pd Pd B Pd Pd B Pd Pd B Pd Pd B Pd Pd B Pd Pd B Pd Pd B Pd Pd B Pd Pd B Pd Pd B Pd Pd B Pd Pd B Pd Pd B Pd Pd B Pd Pd B Pd Ti W Ti W Ti W Ti W Ti W Ti W Ti W Ti W Ti W Ti W Ti W Ti W Ti W Ti W Ti W Ti W Ti W Ti W Ti W Ti W Ti W Ti W Ti W Ti W", "substrate_atoms": 60, "positions_from_the_learned_potential_A": [[-4.71, -1.14, 7.06], [-6.28, -4.68, 7.68], [-4.71, -3.51, 8.44], [-6.27, -1.17, 9.5], [-4.71, -2.36, 10.24], [-6.28, -3.51, 11.05], [-4.71, -1.16, 12.01], [-6.27, -4.7, 12.81], [-4.69, -3.54, 13.54], [-6.27, -1.22, 14.51], [-4.69, -2.43, 15.29], [-6.27, -3.6, 16.04], [-4.84, -1.2, 16.97], [-6.27, -4.64, 17.83], [-4.71, -3.32, 18.55], [-1.57, -1.14, 7.06], [-3.14, -4.68, 7.68], [-1.57, -3.51, 8.44], [-3.14, -1.17, 9.5], [-1.57, -2.36, 10.24], [-3.14, -3.51, 11.05], [-1.57, -1.16, 12.01], [-3.14, -4.7, 12.81], [-1.58, -3.54, 13.54], [-3.14, -1.19, 14.58], [-1.58, -2.43, 15.29], [-3.13, -3.58, 16.17], [-1.46, -1.19, 16.96], [-3.13, -4.79, 18.17], [-1.51, -3.31, 18.54], [-4.71, -5.85, 7.06], [-6.28, -9.39, 7.68], [-4.71, -8.21, 8.44], [-6.27, -5.87, 9.5], [-4.71, -7.06, 10.24], [-6.28, -8.21, 11.05], [-4.71, -5.86, 12.01], [-3.14, 0.0, 12.81], [-4.7, -8.24, 13.63], [-6.27, -5.89, 14.56], [-4.7, -6.96, 15.43], [-6.28, -8.14, 16.12], [-4.72, -5.94, 17.4], [-3.15, -0.28, 17.52], [-4.91, -8.56, 18.66], [-7.84, -5.85, 7.06], [-3.14, -9.39, 7.68], [-7.84, -8.21, 8.44], [-3.14, -5.87, 9.5], [-7.84, -7.06, 10.24], [-3.14, -8.21, 11.05], [-7.84, -5.86, 12.01], [0.0, 0.0, 12.81], [-7.85, -8.24, 13.63], [-3.14, -5.87, 14.59], [-7.85, -6.96, 15.44], [-3.14, -8.11, 16.23], [-7.82, -5.94, 17.41], [-3.15, -9.35, 17.96], [-7.66, -8.55, 18.66], [-4.71, -2.61, 31.34], [-7.84, -8.89, 31.09], [-6.28, -1.05, 29.73], [-3.14, -1.05, 29.71], [-7.85, -8.89, 28.12], [-4.71, -2.62, 28.09], [-3.14, -1.05, 26.5], [-6.27, -1.05, 26.5], [-4.7, -2.57, 24.89], [-7.85, -8.92, 24.88], [-6.27, -1.04, 23.17], [-3.14, -1.04, 23.19], [-7.87, -8.87, 21.52], [-4.72, -2.61, 21.63], [-3.14, -1.17, 19.83], [-6.29, -1.09, 19.92], [-7.84, -5.74, 31.34], [-1.57, -2.62, 31.09], [-3.14, -4.19, 29.73], [-6.27, -4.19, 29.71], [-1.57, -2.62, 28.12], [-7.84, -5.75, 28.09], [-6.27, -4.19, 26.5], [-3.14, -4.19, 26.5], [-7.84, -5.76, 24.94], [-1.56, -2.58, 24.89], [-3.13, -4.14, 23.35], [-6.27, -4.13, 23.37], [-1.55, -2.6, 21.62], [-7.84, -5.78, 21.91], [-6.24, -4.42, 20.25], [-3.09, -4.34, 20.42], [-4.71, -8.88, 31.34], [-4.7, -5.76, 31.09], [-6.28, -7.32, 29.73], [-3.14, -7.32, 29.71], [-4.71, -5.75, 28.12], [-4.71, -8.89, 28.09], [-3.14, -7.32, 26.5], [-6.27, -7.32, 26.5], [-4.7, -8.92, 24.88], [-4.7, -5.77, 24.93], [-6.28, -7.39, 23.31], [-3.14, -7.4, 23.33], [-4.69, -5.8, 21.91], [-4.7, -8.88, 21.55], [-3.16, -6.96, 19.85], [-6.29, -7.1, 20.33]], "relaxed_positions_A": [[-4.71, -1.14, 7.06], [-6.28, -4.68, 7.68], [-4.71, -3.51, 8.44], [-6.27, -1.17, 9.5], [-4.71, -2.36, 10.24], [-6.28, -3.51, 11.05], [-4.71, -1.16, 12.01], [-6.27, -4.7, 12.81], [-4.7, -3.55, 13.55], [-6.27, -1.23, 14.51], [-4.68, -2.43, 15.29], [-6.27, -3.59, 16.04], [-4.77, -1.17, 16.95], [-6.27, -4.63, 17.83], [-4.69, -3.32, 18.54], [-1.57, -1.14, 7.06], [-3.14, -4.68, 7.68], [-1.57, -3.51, 8.44], [-3.14, -1.17, 9.5], [-1.57, -2.36, 10.24], [-3.14, -3.51, 11.05], [-1.57, -1.16, 12.01], [-3.14, -4.7, 12.81], [-1.58, -3.55, 13.55], [-3.13, -1.21, 14.57], [-1.59, -2.43, 15.29], [-3.13, -3.59, 16.16], [-1.49, -1.18, 16.96], [-3.13, -4.83, 18.27], [-1.54, -3.32, 18.56], [-4.71, -5.85, 7.06], [-6.28, -9.39, 7.68], [-4.71, -8.21, 8.44], [-6.27, -5.87, 9.5], [-4.71, -7.06, 10.24], [-6.28, -8.21, 11.05], [-4.71, -5.86, 12.01], [-3.14, 0.0, 12.81], [-4.7, -8.26, 13.65], [-6.27, -5.91, 14.57], [-4.69, -7.0, 15.42], [-6.27, -8.16, 16.15], [-4.72, -5.92, 17.36], [-3.14, -0.2, 17.63], [-4.84, -8.56, 18.72], [-7.84, -5.85, 7.06], [-3.14, -9.39, 7.68], [-7.84, -8.21, 8.44], [-3.14, -5.87, 9.5], [-7.84, -7.06, 10.24], [-3.14, -8.21, 11.05], [-7.84, -5.86, 12.01], [0.0, 0.0, 12.81], [-7.85, -8.26, 13.65], [-3.13, -5.89, 14.59], [-7.85, -7.0, 15.43], [-3.14, -8.14, 16.27], [-7.83, -5.91, 17.35], [-3.13, -9.47, 17.97], [-7.7, -8.54, 18.75], [-4.71, -2.59, 31.42], [-7.85, -8.87, 31.16], [-6.28, -1.03, 29.8], [-3.14, -1.03, 29.79], [-7.85, -8.87, 28.2], [-4.71, -2.6, 28.16], [-3.14, -1.03, 26.57], [-6.28, -1.03, 26.57], [-4.71, -2.56, 24.95], [-7.85, -8.89, 24.96], [-6.28, -1.01, 23.24], [-3.15, -1.03, 23.26], [-7.87, -8.84, 21.58], [-4.74, -2.59, 21.72], [-3.14, -1.18, 19.89], [-6.31, -1.08, 20.05], [-7.85, -5.72, 31.42], [-1.57, -2.6, 31.16], [-3.15, -4.17, 29.8], [-6.28, -4.17, 29.79], [-1.58, -2.6, 28.2], [-7.85, -5.73, 28.16], [-6.28, -4.17, 26.57], [-3.14, -4.17, 26.57], [-7.84, -5.73, 25.0], [-1.57, -2.57, 24.97], [-3.14, -4.1, 23.4], [-6.26, -4.12, 23.41], [-1.55, -2.59, 21.7], [-7.84, -5.76, 21.96], [-6.24, -4.4, 20.26], [-3.09, -4.27, 20.48], [-4.71, -8.86, 31.42], [-4.71, -5.74, 31.16], [-6.28, -7.3, 29.8], [-3.14, -7.3, 29.79], [-4.72, -5.73, 28.2], [-4.71, -8.87, 28.16], [-3.14, -7.3, 26.57], [-6.28, -7.3, 26.57], [-4.71, -8.89, 24.95], [-4.71, -5.74, 25.01], [-6.27, -7.39, 23.36], [-3.15, -7.37, 23.4], [-4.69, -5.78, 21.95], [-4.71, -8.86, 21.64], [-3.19, -6.76, 19.79], [-6.27, -7.1, 20.42]], "largest_force_eV_per_A": 0.053}, "run_times": ["structure search with the learned potential PET-MAD and D3 (108 atoms): 106 s on 16 vCPUs (AMD EPYC).", "r²SCAN+rVV10 relaxation of a slab in our DFT code, 3 runs (48 to 108 atoms): 93 to 545 s each on 16 vCPUs (AMD EPYC).", "r²SCAN+rVV10 single point of a slab in our DFT code, 3 runs (48 to 108 atoms): 67 to 422 s each on 16 vCPUs (AMD EPYC, Intel Xeon)."]}